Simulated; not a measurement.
{"formula": "Bi2Ti4O11", "space_group": "C2/c", "property": "lattice thermal conductivity", "of": {"temperature_K": 600}, "method": {"name": "the phonons' Boltzmann equation with three-phonon, four-phonon and isotope scattering, and wave-like tunnelling between branches, on forces from r²SCAN", "program": "The DFT code, phono3py 4.13 and FourPhonon 1.3, with our own scripts for the force constants", "known_error": "In our tests near 300 K, some in PBEsol, crystals that were too anharmonic for this method or had imaginary modes came out at 0.3 to 4 times the measured value."}, "notes": ["Wavevectors q are in the reciprocal axes of the conventional cell.", "The vibrations are calculated without spin–orbit coupling, which can shift them with such heavy atoms."], "caution": "Some of these results are doubtful; see the notes after them.", "values": {"conductivity_W_per_m_K": null}, "structure": {"cell": {"a": 14.673, "b": 3.805, "c": 15, "beta": 93.01}, "sites": [["Bi", "8f", 0.1788, 0.1717, 0.3197], ["Ti", "8f", 0.0522, 0.2508, 0.6403], ["Ti", "8f", 0.1464, 0.26, 0.0171], ["O", "4e", 0, 0.7718, 0.25], ["O", "8f", 0.054, 0.2496, 0.9254], ["O", "8f", 0.0786, 0.2519, 0.1285], ["O", "8f", 0.1376, 0.2469, 0.5345], ["O", "8f", 0.1839, 0.259, 0.7228], ["O", "8f", 0.2308, 0.2335, 0.9171]], "relaxed_in": "r²SCAN", "starting_structure": "a measured one from the Crystallography Open Database"}, "ground_state": {"method": "r²SCAN", "program": "dft", "energy_above_hull_meV_per_atom": 0, "magnetic_order": "none"}, "notes_on_the_results": {"notes": ["The conductivity isn't settled, since at 600 K the calculated widths of its phonons are on average 9.3% of their frequencies, and we trust this perturbation theory only up to 8%. The fitted force constants give no imaginary phonon.", "The solution itself came to 1.97 W/(m K), as a mean over directions. That and the figures below may be far off, and count as no values. In our tests, crystals that were too anharmonic mostly came out at 0.4 to 0.9 times their measured conductivities, but CuI at 4 times. The force constants were fitted to the forces in 70 randomly displaced supercells, with Born charges found by perturbation theory with r²SCAN.", "By direction, the solution came to 1.87 W/(m K) along a, 2.22 along b and 1.81 along c, and its principal values are 1.66, 2.04 and 2.22. The lowest lies 39° from c.", "The heat capacity is 3.13 MJ/(m³ K). In displacements as large as classical thermal motion's, the cubic forces are 20% of the harmonic ones. The strongest bonds set that figure, which says little of a loosely held atom. Over all the modes, most of which carry little heat, the phonons' widths are on average 9.3% of their frequencies. Four-phonon collisions make 19% of the scattering of those that carry the heat.", "Half of the heat is carried by phonons below 94 cm⁻¹, and nine tenths below 407, in a spectrum that reaches 949. Half is carried by free paths of over 1.7 nm, in modes that hold 3.0% of the heat capacity. Half is carried by phonons that are faster than 2.1 km/s, and half by those that live longer than 1.1 ps. These medians follow whichever modes still carry the heat, so more scattering can raise them.", "By frequency, in steps of 100 cm⁻¹ from zero, the shares of the heat are 52, 18, 11, 8, 2, 2 and 1%, with 5% above 700. By branch, counted from the lowest at each wavevector, the first 6 carry 18, 17, 5, 2, 3 and 2%, and the other 96 together 54%.", "These are the 8 modes with the largest shares of the heat on this mesh of 162 wavevectors, each with its number of equivalent wavevectors, its frequency, speed and lifetime, and their joint share: branch 1 at q = (0, 0, 1/3), ×2, 23 cm⁻¹, 3.0 km/s, 18 ps, 4.3%; branch 2 at q = (0, 0, 1/3), ×2, 26 cm⁻¹, 2.9 km/s, 18 ps, 4.0%; branch 1 at q = (1/3, 0, 0), ×2, 21 cm⁻¹, 2.4 km/s, 24 ps, 3.7%; branch 1 at q = (0, 1/9, 0), ×2, 28 cm⁻¹, 2.6 km/s, 14 ps, 3.5%; branch 2 at q = (1/3, 0, 0), ×2, 23 cm⁻¹, 2.9 km/s, 15 ps, 3.3%; branch 3 at q = (1/3, 0, 0), ×2, 40 cm⁻¹, 4.2 km/s, 4.9 ps, 2.3%; branch 2 at q = (0, 1/9, 0), ×2, 33 cm⁻¹, 2.8 km/s, 7.8 ps, 2.2%; branch 2 at q = (0, 1/9, 1/3), ×4, 36 cm⁻¹, 2.4 km/s, 5.7 ps, 1.8%. The modes nearest Γ also stand for the longer waves that the mesh misses, so their shares, and those of the lowest frequencies, depend on the mesh. The four-phonon rates are sampled at random, so the lifetime and share of a mode that is scattered mostly that way can be far off.", "It would be 9% higher without four-phonon scattering, the same with one isotope of each element, and the same by relaxation times, which treat every collision as resisting the flow. Tunnelling between modes gives 61% of it, or 1.2 W/(m K), which is left out of the shares of the heat above. Our own correction for the longest sound waves, which phono3py's mesh samples poorly, gives 5% of the conductivity. In grains of 100 nm, whose walls scatter every phonon, it is 1.89 W/(m K), or 96% as much. Of the heat in those grains, tunnelling aside, half is carried below 109 cm⁻¹ and nine tenths below 456, and the lowest three branches carry 33%. With the bulk crystal's tunnelling, the conductivity within such a grain is 1.78 W/(m K) along a, 2.16 along b and 1.71 along c. Tunnelling isn't calculated again for the mean values without four-phonon scattering, with one isotope of each element and in grains, but is held at 1.2 W/(m K).", "By the fitted force constants, the lowest optical mode at Γ is 45 cm⁻¹, moving the atoms mostly along b, with 97% of its kinetic energy on Bi; and the lowest mode of the waves that double the cell, at q = (0, 0, 1/2), is 33 cm⁻¹, with 69% of its kinetic energy on Bi, 16% on Ti and 15% on O. Under 40 cm⁻¹ the fit can be off by tens of cm⁻¹, and can hide a weak instability.", "At 600 K its phonons are strongly damped. Heat then also shifts their frequencies, which is left out, and can change the value by a third or more.", "A separate calculation of its harmonic spectrum, by frozen waves, found no imaginary mode at its own wavevectors.", "The remaining notes are on the crystal's structure and ground state.", "Without spin–orbit coupling, a wide gap in r²SCAN of an oxide of Bi is typically within about 10% of the measured edge of absorption."]}, "run_times": {"this_property": ["Drawing of randomly displaced supercells: 4 s on 4 vCPUs (AMD EPYC).", "r²SCAN single point, 74 runs: from 13 s (136 atoms, 2 k-points) to 63 s (170 atoms, 4 k-points) on 16 vCPUs (AMD EPYC), summing to 33 min.", "r²SCAN DFPT permittivity and Born charges with their ground state (34 atoms, 48 k-points, further k-points of its own for the field's response): 85 s on 16 vCPUs (AMD EPYC).", "phono3py and FourPhonon, phonon Boltzmann transport with three-phonon scattering and randomly sampled four-phonon processes, after a fit of force constants to given forces (34 atoms, 162 three-phonon q-points): 12 min on 16 vCPUs (AMD EPYC).", "Together these used 12 vCPU-hours."]}}